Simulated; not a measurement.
{"formula": "Ag4Zn8Al", "space_group": "Pmm2", "property": "plasma frequency and Fermi velocity", "method": {"name": "r²SCAN", "program": "The DFT code and BoltzTraP2 26.3.1", "known_error": "In our tests on 28 metals, its plasma frequencies missed the measured ones by 13% in the median and were mostly too high, most of all in the magnets Fe and FeSn, at 1.7 and 2.6 times the measured."}, "notes": ["BoltzTraP2 interpolated the bands from 3240 irreducible k-points. The sums over the Fermi surface are at 300 K, without spin–orbit coupling. The plasma frequency is Drude's, unscreened. All electrons are taken to have one mean free path λ, which isn't calculated. Correlations that make electrons heavier are left out."], "values": {"plasma_frequency_eV": 6.61, "rms_fermi_velocity_1e5_m_per_s": 10.7, "resistivity_times_mean_free_path_1e-16_ohm_m2": 12.6, "lowest_plasma_frequency_eV": 5.54, "highest_plasma_frequency_eV": 7.52, "resistivity_times_mean_free_path_along_best_axis_1e-16_ohm_m2": 10.3, "resistivity_times_mean_free_path_along_worst_axis_1e-16_ohm_m2": 18.3}, "structure": {"cell": {"a": 2.775, "b": 4.33, "c": 17.035}, "sites": [["Ag", "1a", 0, 0, 0], ["Ag", "1b", 0, 0.5, 0.1961], ["Ag", "1c", 0.5, 0, 0.4367], ["Ag", "1d", 0.5, 0.5, 0.6497], ["Zn", "1a", 0, 0, 0.2939], ["Zn", "1a", 0, 0, 0.5753], ["Zn", "1b", 0, 0.5, 0.4888], ["Zn", "1b", 0, 0.5, 0.8995], ["Zn", "1c", 0.5, 0, 0.1458], ["Zn", "1c", 0.5, 0, 0.8567], ["Zn", "1d", 0.5, 0.5, 0.0517], ["Zn", "1d", 0.5, 0.5, 0.3388], ["Al", "1a", 0, 0, 0.7268]], "relaxed_in": "r²SCAN", "starting_structure": "a calculated one from the Alexandria database"}, "ground_state": {"method": "r²SCAN", "program": "dft", "energy_above_hull_meV_per_atom": 54, "magnetic_order": "none"}, "notes_on_the_results": {"notes": ["The plasma frequency is 7.52 eV along b, 6.64 along a and 5.54 along c, with a root mean square of 6.61. On their own k-mesh, these sums have 0.23 states per eV and atom at the Fermi level.", "The resistivity times λ is 10.3 × 10⁻¹⁶ Ω m² along b, 11.7 along a and 18.3 along c, with a harmonic mean of 12.6."]}, "run_times": {"this_property": ["r²SCAN single point with band energies, 16 runs (13 atoms, 224 k-points): from 15 s (bands at 196 k-points) to 2.5 min (bands at 320 k-points) on 16 vCPUs, summing to 13 min.", "BoltzTraP2, band interpolation and Boltzmann transport, 4 runs (13 atoms, 8 bands): from 17 s (80 irreducible k-points) to 25 s (1,260 irreducible k-points) on 4 vCPUs (AMD EPYC), summing to 84 s.", "BoltzTraP2, band interpolation and Boltzmann transport (13 atoms, 8 bands, 3,240 irreducible k-points): 43 s on 32 vCPUs (AMD EPYC).", "Together these used 3.8 vCPU-hours."]}}